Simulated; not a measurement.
{"formula": "Nb2O5", "space_group": "C2/m", "property": "barrier to an ion's migration", "of": {"ion": "O", "charge": -2, "mechanism": "vacancy", "path": "the easiest"}, "method": {"name": "r²SCAN in a supercell, on paths from nudged elastic bands in the learned potential PET-MAD", "program": "The DFT code, with UPET 0.3.1 and ASE 3.30 for the paths", "known_error": "For doubly charged ions in crystals without moments we have compared only four barriers with measurements, which plain r²SCAN missed by 0.1 to 0.3 eV, three of them too low."}, "notes": ["The barrier is the least energy, above the lowest form of one isolated vacancy, at which the hops that were found join into an endless path. The energy to make the vacancy, its binding to other defects, and zero-point motion are left out.", "The supercell has 112 atoms and repeats every 7.6 Å, with the crystal's lattice held. The vacancy is made by removing O²⁻, against a uniform background charge, so no polaron goes with it.", "The potential's own figures come from structures that the learned potential PET-MAD relaxed and DFT didn't. The potential was trained on r²SCAN, and has no notion of charge.", "Within one search, any second potential only recalculates the energies, with no atom moved, and its figures aren't given here.", "An element's sites are numbered in the order in which the structure lists them.", "The search follows a limited number of forms and hops, and can miss a lower path.", "Fixed settings of the search for hops, unless a run says otherwise: BFGS relaxes the defect's forms to 0.015 eV/Å or for 150 steps, whichever comes first. Each hop is first relaxed halfway along, in up to 5 of the roomiest ways past the atoms in between. Only hops that may bear on a barrier, and a few more, get a band, by one of those ways. Another way gets one only if its middle lies below that band's top, so a lower way can be missed. A band starts with 5 to 9 images between its ends, and has springs of 1 eV/Å² and the improved tangent. FIRE moves it to 0.3 eV/Å or for 25 steps, and then, with its top image climbing and looser limits for the others, to 0.04 eV/Å or for 80 steps. A band that passes a resting place is split there. A top image that hasn't settled is then moved on its own, by BFGS. A hop is given up if its ends relax to other places, if over 0.12 eV/Å is left on its top image, or if an atom jumps over 2.2 Å between images. In a larger cell BFGS relaxes each form and saddle to 0.01 eV/Å or for 110 steps, with a saddle kept from moving along its band. Any band still running 120 minutes into the search is stopped, and so is any relaxation at 180 minutes.", "Fixed settings of DFT's correction of a hop: it takes up to 10 quasi-Newton steps, which start from the potential's force constants and move no atom over 0.2 Å. They end once the next is predicted to change the energy by under 0.02 eV, or 0.06 after the last that is allowed, and that change is added. A saddle whose first forces reach 0.15 eV/Å (rms) is also tested by a step off it, if any step is left.", "The remaining notes are on the crystal's structure and ground state.", "The gap in r²SCAN is typically 20 to 30% too narrow, by our tests."], "caution": "Some of these results are doubtful; see the notes after them.", "values": {"barrier_eV": 0.59, "path_crosses_the_crystal": "along b", "hops_calculated_in_DFT": [{"between": "O3 and O17", "length_Å": 2.83, "saddle_above_the_lowest_form_eV": 0.59}, {"between": "O3 and O20", "length_Å": 2.79, "saddle_above_the_lowest_form_eV": 0.66}, {"between": "O4 and O20", "length_Å": 2.87, "saddle_above_the_lowest_form_eV": 0.71}, {"between": "O4 and O17", "length_Å": 2.83, "saddle_above_the_lowest_form_eV": 0.74}], "energy_above_the_lowest_form_eV": {"O4": 0.0, "O3": 0.02, "O17": 0.37, "O20": 0.4, "O11": 0.5}, "neighbours_of_the_moving_ion": {"at_the_limiting_saddle": "1 Nb at 1.75 Å", "nearest_other_atom_there": "O at 2.71 Å", "nearest_Nb_there_had_they_not_moved": "1.62 Å", "nearest_Nb_when_it_is_on_its_lattice_site": "2 at 1.92 Å"}, "by_the_learned_potential_alone": {"barrier_without_size_correction_eV": null, "energies_along_the_limiting_hop_without_size_correction_eV": [0.03, 0.1, 0.25, 0.5, 0.62, 0.42, 0.35], "limiting_hop_bows_by_Å": 0.0}}, "structure": {"cell": {"a": 28.752, "b": 3.8, "c": 17.712, "beta": 125.08}, "sites": [["Nb", "4i", 0.0203, 0, 0.3707], ["Nb", "4i", 0.0613, 0, 0.1015], ["Nb", "4i", 0.0751, 0, 0.9024], ["Nb", "4i", 0.1122, 0, 0.6332], ["Nb", "4i", 0.1548, 0, 0.3714], ["Nb", "4i", 0.2079, 0, 0.9021], ["Nb", "4i", 0.2476, 0, 0.6325], ["Nb", "4i", 0.3417, 0, 0.8994], ["O", "4i", 0.015, 0, 0.9403], ["O", "4i", 0.0246, 0, 0.7828], ["O", "4i", 0.0522, 0, 0.6481], ["O", "4i", 0.0652, 0, 0.5004], ["O", "4i", 0.0919, 0, 0.3687], ["O", "4i", 0.102, 0, 0.2238], ["O", "4i", 0.1298, 0, 0.0742], ["O", "4i", 0.1447, 0, 0.9132], ["O", "4i", 0.1689, 0, 0.7802], ["O", "4i", 0.1875, 0, 0.6371], ["O", "4i", 0.2082, 0, 0.5012], ["O", "4i", 0.23, 0, 0.3581], ["O", "4i", 0.2734, 0, 0.0615], ["O", "4i", 0.2855, 0, 0.9148], ["O", "4i", 0.3041, 0, 0.7764], ["O", "4i", 0.3311, 0, 0.6404], ["O", "4i", 0.3764, 0, 0.3557], ["O", "4i", 0.4114, 0, 0.0551], ["O", "4i", 0.4255, 0, 0.9113], ["O", "4i", 0.4808, 0, 0.6472]], "relaxed_in": "r²SCAN", "starting_structure": "a calculated one from the Materials Project"}, "ground_state": {"method": "r²SCAN", "program": "dft", "energy_above_hull_meV_per_atom": 0, "magnetic_order": "none"}, "notes_on_the_results": {"notes": ["In PET-MAD the perfect supercell is slightly unstable: relaxed from small random shifts, its atoms end up to 0.11 Å from their sites, and its energy falls by 0.4 meV per atom, or 0.05 eV in all. The hops are those of the distorted supercell, with one of each kind standing for the rest.", "As the potential relaxes it in this supercell, without DFT, the vacancy is lowest at O4. It is 0.02 eV higher at O3, 0.34 eV higher at O17, 0.37 eV higher at O20 and 0.42 eV higher at O11.", "The barrier isn't corrected for the strain between the defect and its periodic copies, which is often worth 0.1 eV. The potential's correction, from a cell of 224 atoms (15.2 Å), wasn't applied, since its energies shift there against each other by up to 0.72 eV, which is more than strain would explain, so the cell's size may matter more than usual. By a sum over point charges, the charge's interaction with its copies makes the barrier too high by about 0.4 eV divided by the static permittivity, which wasn't calculated.", "On the potential's vacancy and saddle, r²SCAN found forces of 0.14 eV/Å (rms). Relaxing them in r²SCAN moved atoms by up to 0.10 Å. That took 1 step for the vacancy and 1 step for the saddle.", "Of 100 candidate hops, the potential has a finished band for 28. With no correction for the cell's size, it has the limiting hop's top at 0.62 eV. The lowest hops that this calculation left to the potential are one from O4 to O3, of 2.85 Å in the ac plane, with its top at 0.81 eV; one from O11 to O5, of 2.77 Å in the ac plane, at 0.89 eV; one from O11 to O10, of 2.79 Å in the ac plane, at 0.91 eV. Those with no finished band include one from O3 to O3, of 3.80 Å along b, whose roughly relaxed middle lies at 1.04 eV.", "No barrier is given for all three directions, since DFT didn't settle the saddle in 10 steps from the learned potential's structure.", "The potential's own barrier has no value, since the vacancy's forms shift against each other by 0.56 eV between supercells of 112 and 224 atoms. Taken as they stand, its energies give 0.62 eV in this supercell."]}, "run_times": {"this_property": ["The learned potential PET-MAD, relaxations and nudged elastic bands for a vacancy's hops, then single points of the smaller cell in PET-OMat (111 atoms, at least 28 paths, minima and saddles relaxed again with 223 atoms): 2.1 h on 16 vCPUs (AMD EPYC).", "The learned potential PET-MAD, finite-difference Hessian to precondition DFT's steps, 9 runs (111 atoms): 1.7 to 2.3 min each on 4 vCPUs, summing to 19 min.", "r²SCAN single point, 18 runs (111 atoms, 1 k-point, charged cell): 32 to 52 s each on 4 vCPUs (AMD EPYC), summing to 13 min.", "Together these used 36 vCPU-hours."]}}